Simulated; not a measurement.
{"material": "amorphous SiO₂/largely crystalline HfO₂ with an oxide layer of 75% Lu and 25% Sn", "family": "dipole layers between amorphous silica and largely crystalline hafnia", "design": {"dopant": "Sn", "codopant": "Lu", "share": 75}, "added_cations_1e14_per_cm2": {"Lu": 5.44, "Sn": 1.81}, "method": "Learned potentials made this structure. NEP89 quenched the two films, and PET-MAD relaxed them, and then, with every mass set to 25 u, melted the middle of the stack at 5000 K, held it at 3200 K for 4.5 ps, cooled it to 1400 K in 9 ps and then to 100 K, and relaxed it. r²SCAN at 500 eV (PAW, Γ point, dipole correction) then relaxed it for up to 12 steps, towards 0.12 eV/Å. Atoms tagged 0 stayed where the potentials put them, and those tagged 2 moved as one body. The undoped stacks' and crystalline oxides' values were calculated beforehand in the DFT code, with the same PAW files. A threshold shift is the vacuum step of a blank, which is the same stack with a layer of HfO₂, less this stack's.", "check_against_measurements": "This method missed its check: for six elements, differences between mean shifts were 0.32 V off, where 0.25 was allowed and predicting no change gives 0.44. That supports a large change's direction, and not its size. The other quantities are unchecked. No measured shift was compared for Lu. No measured shift was compared for Sn.", "limits": "There is no silicon channel, gate metal or fixed charge, and the layer was put at the interface by hand. The potentials have no explicit long-range electrostatics. PET-MAD's energies favour large dipoles more than r²SCAN's do, so it probably exaggerates differences between layers. The slab's free faces can set its gap. The melt's height is fixed by an assumed volume for each oxide, which the added thickness mostly repeats.", "note": "This is one small glass. Its step scatters from glass to glass by 0.6 to 1.2 V, depending on the layer, so only the mean of many is a prediction. A state's shares are as the DFT code divides it among the atoms, and another division would give other shares.", "zero_of_the_shifts": "The blank only adds HfO₂ to HfO₂, which should shift nothing, yet its vacuum step lies 0.26 ± 0.05 V from that of the stack with no layer, for an unknown cause. So the zero of these shifts is unsure by about that much, and those from the blank were mostly more negative than the measured ones.", "threshold_shift_of_all_cells_V": {"mean": -0.332, "standard_error": 0.072, "cells": 120, "mean_from_the_stack_with_no_layer": -0.061}, "r2SCAN": {"vacuum_step_hafnia_less_silica_eV": -0.739, "slab_gap_eV": 3.054, "highest_filled_state_shares": {"O": 0.9, "Si": 0.02, "Hf": 0.01, "Lu": 0.07, "Sn": 0.0}, "lowest_empty_state_shares": {"O": 0.6, "Si": 0.05, "Hf": 0.01, "Lu": 0.06, "Sn": 0.28}, "threshold_shift_V": -0.63, "largest_force_left_eV_per_angstrom": 0.086, "dopants": {"Lu": {"effective_coordination_number": 4.92, "oxygen_bond_angstrom": 2.165, "share_of_its_oxygens_on_Si": 0.48, "share_of_its_oxygens_on_Hf": 0.52}, "Sn": {"effective_coordination_number": 4.71, "oxygen_bond_angstrom": 2.012, "share_of_its_oxygens_on_Si": 0.67, "share_of_its_oxygens_on_Hf": 0.33}}, "Si_O_Si_bridges": 36, "oxygens_on_one_Si": 24, "O_O_bonds": 0}, "structure_from_the_learned_potentials": {"cell_angstrom": [10.5, 10.5, 29.0], "elements": "O O Si O O O O Si Si O O Si O O O Si O O Si Si Si O O Si O O O Si O O Si Si O O O O O Si Si O O O Si Si O O Si O O Si O O O O O O O O O Si O Si Si O O O O Si Si O O Si Hf O O O Hf Hf O O O Hf O Hf O Hf Hf O O Hf Hf O O O O Hf O O O O Hf Hf O Hf Hf O O O O O O O O O Hf Hf Hf Hf O O O O O Hf O O Hf O O O O Hf O O O Hf Hf O O O Hf O O O Lu O Lu O Lu Sn O Lu O O O O Lu O O O O Sn O O Lu", "tags": "100010111010110001101101111100110011101101010001000101011110010100001000112212121111212222222122211212122112112211121222122111111112122211221221111111111111111111111", "positions_angstrom": [[0.141, 1.513, 15.095], [0.514, 7.755, 7.966], [7.578, 5.099, 6.005], [5.448, 2.96, 7.359], [9.403, 8.934, 12.708], [6.96, 9.418, 5.787], [5.498, 4.827, 11.884], [9.231, 4.911, 10.291], [2.71, 0.516, 9.461], [1.35, 4.02, 5.42], [7.401, 0.539, 13.823], [0.034, 3.964, 6.405], [1.431, 1.375, 9.812], [4.102, 3.178, 14.834], [3.249, 5.728, 5.65], [6.077, 6.374, 8.258], [7.47, 6.648, 5.431], [9.672, 6.251, 9.508], [0.401, 10.474, 15.612], [3.808, 7.034, 6.415], [4.324, 3.846, 11.345], [8.915, 3.624, 9.425], [5.039, 7.69, 5.586], [6.591, 9.058, 19.273], [0.178, 4.375, 11.046], [7.631, 9.358, 9.948], [8.221, 1.145, 10.69], [6.63, 5.887, 11.463], [6.71, 7.757, 7.691], [0.316, 5.029, 7.596], [7.918, 0.264, 9.286], [3.788, 2.038, 13.701], [4.504, 6.445, 7.789], [2.979, 3.756, 7.492], [1.28, 6.287, 12.498], [3.452, 10.329, 10.776], [10.182, 1.652, 12.497], [4.164, 3.02, 8.316], [0.635, 2.244, 13.731], [9.498, 9.695, 15.68], [4.05, 3.232, 5.168], [1.733, 5.978, 9.702], [5.555, 2.891, 5.752], [2.863, 8.83, 11.226], [9.461, 0.794, 8.599], [3.743, 1.508, 8.724], [9.966, 0.881, 7.069], [5.131, 7.976, 14.684], [0.534, 10.145, 6.756], [2.902, 4.169, 5.9], [2.411, 9.718, 8.496], [6.253, 6.383, 9.854], [6.595, 4.036, 5.24], [4.426, 2.51, 12.258], [0.008, 2.388, 6.792], [5.811, 6.029, 16.448], [6.513, 7.315, 12.139], [2.824, 4.435, 11.56], [1.248, 8.799, 11.092], [0.559, 6.25, 8.607], [9.084, 4.483, 5.839], [6.374, 7.33, 15.489], [1.488, 8.949, 7.41], [4.552, 3.72, 9.734], [8.576, 0.774, 6.259], [6.12, 1.372, 5.577], [6.996, 5.216, 7.54], [7.029, 0.372, 6.513], [1.54, 5.344, 11.213], [2.605, 8.134, 6.524], [6.599, 0.377, 8.138], [6.583, 7.89, 6.067], [3.625, 9.258, 14.66], [0.989, 0.158, 17.119], [6.475, 5.587, 23.824], [1.556, 0.339, 22.018], [4.244, 3.865, 19.692], [2.667, 9.086, 22.3], [8.054, 3.914, 18.166], [9.333, 3.838, 21.82], [3.234, 0.329, 18.273], [1.738, 5.76, 18.104], [3.167, 7.209, 18.223], [1.182, 5.4, 14.851], [4.033, 2.089, 23.788], [9.499, 0.472, 19.551], [0.081, 0.336, 23.405], [4.086, 0.34, 21.824], [9.282, 2.089, 23.78], [2.67, 2.089, 22.309], [7.917, 5.587, 22.296], [9.28, 5.592, 23.776], [6.477, 9.082, 23.825], [7.694, 6.682, 14.836], [1.224, 2.087, 23.832], [5.332, 0.334, 23.409], [4.084, 3.836, 21.825], [2.946, 9.013, 20.101], [8.522, 0.795, 17.864], [6.803, 3.835, 22.017], [4.359, 7.277, 19.813], [5.33, 7.334, 23.403], [8.083, 9.061, 19.955], [5.331, 3.835, 23.41], [7.919, 2.086, 22.302], [5.49, 5.537, 19.923], [2.952, 8.958, 16.412], [1.554, 3.837, 22.019], [5.518, 3.992, 17.982], [0.324, 7.183, 14.674], [9.331, 7.336, 21.813], [6.803, 0.336, 22.015], [0.319, 5.599, 19.529], [6.375, 1.829, 16.494], [6.948, 2.171, 18.277], [0.078, 3.837, 23.408], [2.027, 9.042, 18.177], [2.667, 5.589, 22.302], [1.223, 5.59, 23.826], [9.335, 0.341, 21.818], [0.144, 9.265, 19.492], [4.081, 7.334, 21.818], [6.476, 2.083, 23.829], [4.448, 0.395, 19.801], [8.2, 5.711, 20.162], [2.956, 2.168, 20.127], [4.445, 4.459, 16.288], [8.191, 2.012, 20.192], [5.462, 2.157, 19.745], [8.557, 6.886, 17.954], [1.338, 9.767, 14.452], [0.078, 7.336, 23.4], [0.23, 2.045, 19.318], [1.55, 7.337, 22.008], [4.034, 9.085, 23.775], [7.917, 9.086, 22.294], [6.947, 5.622, 18.454], [2.941, 5.516, 20.121], [6.801, 7.336, 22.007], [1.225, 9.084, 23.825], [9.709, 7.335, 19.508], [9.282, 9.088, 23.77], [4.032, 5.59, 23.78], [2.181, 1.932, 13.415], [1.94, 1.942, 18.169], [4.253, 0.586, 14.224], [7.482, 0.152, 15.912], [8.103, 5.237, 11.407], [10.18, 2.221, 10.346], [8.686, 0.208, 12.49], [3.869, 7.831, 10.517], [9.15, 7.595, 16.019], [0.628, 7.502, 17.801], [2.934, 8.567, 12.876], [6.117, 7.635, 18.65], [0.474, 3.821, 13.901], [9.508, 3.854, 19.701], [2.943, 5.63, 15.766], [6.16, 10.44, 18.546], [2.986, 3.907, 17.883], [7.05, 8.604, 16.3], [0.75, 8.284, 13.0], [5.439, 9.094, 20.435], [0.534, 4.993, 16.642], [5.847, 8.452, 10.614]]}, "structure_after_r2SCAN": {"cell_angstrom": [10.5, 10.5, 29.0], "elements": "O O Si O O O O Si Si O O Si O O O Si O O Si Si Si O O Si O O O Si O O Si Si O O O O O Si Si O O O Si Si O O Si O O Si O O O O O O O O O Si O Si Si O O O O Si Si O O Si Hf O O O Hf Hf O O O Hf O Hf O Hf Hf O O Hf Hf O O O O Hf O O O O Hf Hf O Hf Hf O O O O O O O O O Hf Hf Hf Hf O O O O O Hf O O Hf O O O O Hf O O O Hf Hf O O O Hf O O O Lu O Lu O Lu Sn O Lu O O O O Lu O O O O Sn O O Lu", "tags": "100010111010110001101101111100110011101101010001000101011110010100001000112212121111212222222122211212122112112211121222122111111112122211221221111111111111111111111", "positions_angstrom": [[0.054, 1.738, 15.004], [0.514, 7.755, 7.966], [7.578, 5.099, 6.005], [5.448, 2.96, 7.359], [9.247, 9.085, 12.365], [6.96, 9.418, 5.787], [5.501, 4.821, 11.868], [9.212, 4.923, 10.247], [2.658, 0.552, 9.431], [1.35, 4.02, 5.42], [7.021, 0.644, 13.585], [0.034, 3.964, 6.405], [1.382, 1.442, 9.69], [3.79, 3.308, 14.653], [3.249, 5.728, 5.65], [6.077, 6.374, 8.258], [7.47, 6.648, 5.431], [9.664, 6.272, 9.494], [0.095, 10.636, 15.384], [3.808, 7.034, 6.415], [4.292, 3.898, 11.312], [8.863, 3.665, 9.357], [5.039, 7.69, 5.586], [6.146, 9.266, 19.016], [0.173, 4.364, 10.953], [7.636, 9.341, 9.906], [8.086, 1.208, 10.608], [6.628, 5.882, 11.442], [6.71, 7.757, 7.691], [0.316, 5.029, 7.596], [7.894, 0.26, 9.263], [3.598, 2.116, 13.563], [4.504, 6.445, 7.789], [2.979, 3.756, 7.492], [1.115, 6.351, 12.399], [3.309, 10.389, 10.789], [10.002, 1.722, 12.424], [4.164, 3.02, 8.316], [0.503, 2.373, 13.578], [9.134, 9.956, 15.292], [4.05, 3.232, 5.168], [1.745, 5.988, 9.675], [5.555, 2.891, 5.752], [2.759, 8.858, 11.134], [9.461, 0.794, 8.599], [3.743, 1.508, 8.724], [9.966, 0.881, 7.069], [4.872, 8.128, 14.477], [0.534, 10.145, 6.756], [2.902, 4.169, 5.9], [2.411, 9.718, 8.496], [6.243, 6.384, 9.851], [6.595, 4.036, 5.24], [4.343, 2.522, 12.161], [0.008, 2.388, 6.792], [5.492, 6.193, 16.237], [6.511, 7.297, 12.135], [2.823, 4.544, 11.576], [1.158, 8.765, 10.884], [0.559, 6.25, 8.607], [9.084, 4.483, 5.839], [6.101, 7.481, 15.305], [1.488, 8.949, 7.41], [4.521, 3.769, 9.708], [8.576, 0.774, 6.259], [6.12, 1.372, 5.577], [6.996, 5.216, 7.54], [7.029, 0.372, 6.513], [1.5, 5.368, 11.177], [2.605, 8.134, 6.524], [6.599, 0.377, 8.138], [6.583, 7.89, 6.067], [3.341, 9.382, 14.538], [0.539, 0.237, 16.942], [6.015, 5.791, 23.579], [1.096, 0.543, 21.773], [3.812, 4.058, 19.458], [2.207, 9.29, 22.055], [7.657, 4.107, 17.932], [8.873, 4.042, 21.575], [2.803, 0.54, 18.027], [1.312, 5.954, 17.934], [2.747, 7.385, 18.009], [0.91, 5.589, 14.621], [3.573, 2.293, 23.543], [9.065, 0.658, 19.319], [-0.379, 0.54, 23.16], [3.626, 0.544, 21.579], [8.822, 2.293, 23.534], [2.21, 2.293, 22.064], [7.457, 5.791, 22.051], [8.82, 5.796, 23.53], [6.017, 9.286, 23.58], [7.44, 6.826, 14.699], [0.764, 2.291, 23.587], [4.872, 0.538, 23.164], [3.624, 4.04, 21.58], [2.51, 9.222, 19.869], [8.101, 0.964, 17.619], [6.343, 4.039, 21.772], [3.948, 7.472, 19.585], [4.87, 7.538, 23.158], [7.63, 9.274, 19.712], [4.871, 4.039, 23.165], [7.459, 2.29, 22.057], [5.054, 5.738, 19.693], [2.6, 9.128, 16.247], [1.094, 4.041, 21.774], [5.125, 4.178, 17.785], [0.022, 7.373, 14.457], [8.871, 7.54, 21.568], [6.343, 0.54, 21.77], [-0.121, 5.796, 19.322], [5.996, 2.065, 16.242], [6.526, 2.385, 18.05], [-0.382, 4.041, 23.163], [1.61, 9.222, 17.984], [2.207, 5.793, 22.057], [0.763, 5.794, 23.581], [8.875, 0.545, 21.572], [-0.301, 9.446, 19.3], [3.621, 7.538, 21.573], [6.016, 2.287, 23.584], [4.005, 0.604, 19.562], [7.765, 5.912, 19.93], [2.505, 2.378, 19.863], [4.102, 4.63, 16.066], [7.754, 2.202, 19.936], [5.028, 2.351, 19.514], [8.15, 7.08, 17.737], [1.055, 9.928, 14.249], [-0.382, 7.54, 23.155], [-0.204, 2.231, 19.043], [1.09, 7.541, 21.763], [3.574, 9.289, 23.53], [7.457, 9.29, 22.049], [6.54, 5.816, 18.232], [2.497, 5.7, 19.879], [6.341, 7.54, 21.762], [0.765, 9.288, 23.58], [9.259, 7.529, 19.311], [8.822, 9.292, 23.525], [3.572, 5.794, 23.535], [2.013, 1.998, 13.178], [1.504, 2.145, 17.882], [4.045, 0.687, 14.157], [7.072, 0.344, 15.715], [8.105, 5.241, 11.386], [10.106, 2.23, 10.267], [8.477, 0.334, 12.444], [3.865, 7.907, 10.51], [8.877, 7.813, 15.84], [0.204, 7.695, 17.582], [2.689, 8.616, 12.784], [5.686, 7.83, 18.413], [0.351, 3.948, 13.692], [9.098, 4.034, 19.468], [2.68, 5.832, 15.44], [5.707, 10.641, 18.277], [2.589, 4.117, 17.621], [6.746, 8.777, 16.11], [0.541, 8.406, 12.791], [5.001, 9.304, 20.187], [0.216, 5.193, 16.404], [5.848, 8.505, 10.674]]}, "run_times": ["melt and quench of 2 cells with the learned potential PET-MAD, 64 runs (165 atoms): 3,863 to 7,156 s each on 4 vCPUs (AMD EPYC).", "r²SCAN relaxation, 128 runs (165 atoms): 141 to 1,082 s each on 16 vCPUs (AMD EPYC, Intel Xeon).", "HSE06 single point, 4 runs (165 atoms): 471 to 678 s each on 16 vCPUs (AMD EPYC)."]}